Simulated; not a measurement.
{"material": "amorphous SiO₂/largely crystalline HfO₂ with an oxide layer of 50% B and 50% Sc", "family": "dipole layers between amorphous silica and largely crystalline hafnia", "design": {"dopant": "B", "codopant": "Sc", "share": 50}, "added_cations_1e14_per_cm2": {"B": 3.63, "Sc": 3.63}, "method": "Learned potentials made this structure. NEP89 quenched the two films, and PET-MAD relaxed them, and then, with every mass set to 25 u, melted the middle of the stack at 5000 K, held it at 3200 K for 4.5 ps, cooled it to 1400 K in 9 ps and then to 100 K, and relaxed it. r²SCAN at 500 eV (PAW, Γ point, dipole correction) then relaxed it for up to 12 steps, towards 0.12 eV/Å. Atoms tagged 0 stayed where the potentials put them, and those tagged 2 moved as one body. The undoped stacks' and crystalline oxides' values were calculated beforehand in the DFT code, with the same PAW files. A threshold shift is the vacuum step of a blank, which is the same stack with a layer of HfO₂, less this stack's.", "check_against_measurements": "This method missed its check: for six elements, differences between mean shifts were 0.32 V off, where 0.25 was allowed and predicting no change gives 0.44. That supports a large change's direction, and not its size. The other quantities are unchecked. No measured shift was compared for B. Measured with Sc alone, in other stacks: −0.05 V for a whole film of its oxide, with fixed charge taken out (Adachi et al., ECS Transactions 11(4), 157, 2007).", "limits": "There is no silicon channel, gate metal or fixed charge, and the layer was put at the interface by hand. The potentials have no explicit long-range electrostatics. PET-MAD's energies favour large dipoles more than r²SCAN's do, so it probably exaggerates differences between layers. The slab's free faces can set its gap. The melt's height is fixed by an assumed volume for each oxide, which the added thickness mostly repeats.", "note": "This is one small glass. Its step scatters from glass to glass by 0.6 to 1.2 V, depending on the layer, so only the mean of many is a prediction. A state's shares are as the DFT code divides it among the atoms, and another division would give other shares.", "zero_of_the_shifts": "The blank only adds HfO₂ to HfO₂, which should shift nothing, yet its vacuum step lies 0.26 ± 0.05 V from that of the stack with no layer, for an unknown cause. So the zero of these shifts is unsure by about that much, and those from the blank were mostly more negative than the measured ones. This layer's mean shift is negative from the blank and positive from the stack with no layer, so the calculation doesn't show which way it moves a threshold.", "threshold_shift_of_all_cells_V": {"mean": -0.208, "standard_error": 0.075, "cells": 126, "mean_from_the_stack_with_no_layer": 0.061}, "r2SCAN": {"vacuum_step_hafnia_less_silica_eV": -1.189, "slab_gap_eV": 4.077, "highest_filled_state_shares": {"O": 0.95, "Si": 0.0, "Hf": 0.04, "Sc": 0.0, "B": 0.01}, "lowest_empty_state_shares": {"O": 0.37, "Si": 0.0, "Hf": 0.59, "Sc": 0.04, "B": 0.0}, "threshold_shift_V": -0.486, "largest_force_left_eV_per_angstrom": 0.052, "dopants": {"B": {"effective_coordination_number": 2.97, "oxygen_bond_angstrom": 1.373, "share_of_its_oxygens_on_Si": 0.42, "share_of_its_oxygens_on_Hf": 0.33}, "Sc": {"effective_coordination_number": 4.23, "oxygen_bond_angstrom": 2.028, "share_of_its_oxygens_on_Si": 0.38, "share_of_its_oxygens_on_Hf": 0.62}}, "Si_O_Si_bridges": 40, "oxygens_on_one_Si": 16, "O_O_bonds": 0}, "structure_from_the_learned_potentials": {"cell_angstrom": [10.5, 10.5, 29.0], "elements": "O O O Si O O O Si Si Si O O O O Si O O O O O O O O O O Si Si O O O Si Si O Si O O Si O O O Si Si Si O Si O O Si O O O O O O O O Si O Si O O Si Si O Si O Si Si O Si O O O Hf O O Hf O O Hf O O O Hf O O Hf Hf Hf O O Hf Hf O O O Hf Hf O O O O O O O Hf O Hf Hf Hf O O O O O O O Hf O O Hf O O Hf O Hf O O O Hf Hf O Hf O O O O O O O O Hf Hf O O Sc O B O O O O O O Sc B B O B Sc O Sc O O", "tags": "10011101101011011000001010011010111000100000101001110010001011000011011122122111111212222111221121222212211112121222111122112111111121211222212111111111111111111111", "positions_angstrom": [[6.84, 9.82, 12.436], [8.244, 7.063, 5.303], [1.873, 1.411, 7.122], [9.291, 4.456, 15.897], [1.703, 3.779, 12.23], [2.285, 6.091, 10.314], [1.326, 9.439, 7.392], [7.076, 6.451, 10.843], [10.272, 2.968, 9.654], [7.905, 9.722, 8.599], [7.334, 9.143, 20.34], [9.821, 8.393, 6.582], [6.322, 5.268, 11.629], [10.172, 5.772, 16.235], [4.308, 3.884, 6.512], [0.87, 1.735, 13.486], [6.09, 3.067, 9.983], [9.495, 9.501, 8.928], [7.973, 9.884, 5.388], [5.726, 4.216, 5.788], [7.394, 2.097, 5.656], [3.8, 10.243, 7.617], [7.988, 9.652, 17.644], [7.485, 3.846, 7.705], [7.366, 5.992, 9.32], [7.238, 3.66, 6.092], [0.405, 1.994, 6.872], [1.061, 3.941, 9.828], [6.11, 7.735, 10.938], [1.698, 5.361, 7.858], [2.928, 10.146, 11.234], [2.68, 9.256, 8.239], [4.096, 3.917, 10.854], [1.26, 2.118, 11.989], [1.052, 8.977, 14.573], [7.784, 0.582, 7.718], [1.443, 4.853, 6.328], [3.001, 4.612, 5.817], [1.492, 2.614, 15.854], [8.394, 4.509, 5.314], [8.338, 4.94, 8.563], [3.43, 1.327, 7.512], [1.965, 6.646, 8.798], [0.536, 7.417, 8.855], [6.079, 9.356, 11.123], [4.382, 4.26, 8.116], [9.072, 4.053, 9.704], [0.031, 8.687, 7.984], [7.431, 8.528, 7.56], [2.36, 9.662, 9.788], [2.498, 1.22, 11.456], [4.53, 9.898, 11.186], [0.649, 3.451, 6.235], [0.347, 5.81, 5.525], [6.91, 9.902, 9.831], [4.195, 2.248, 6.425], [9.213, 5.822, 5.84], [9.158, 5.789, 7.467], [5.681, 3.806, 11.414], [9.852, 1.128, 5.992], [3.396, 8.892, 14.319], [9.952, 8.792, 14.27], [8.248, 0.815, 6.164], [3.086, 7.684, 8.179], [8.273, 8.459, 6.145], [10.147, 2.132, 8.267], [1.359, 4.964, 11.058], [4.552, 3.271, 9.399], [3.798, 1.894, 8.984], [7.742, 8.552, 16.487], [9.016, 8.258, 15.504], [0.208, 5.816, 11.84], [9.244, 1.006, 21.421], [5.321, 9.842, 22.122], [5.979, 0.825, 18.417], [4.047, 2.7, 23.319], [5.52, 6.163, 21.809], [0.085, 2.633, 19.595], [9.609, 7.852, 20.98], [3.253, 4.528, 19.295], [9.353, 10.3, 14.082], [2.155, 0.54, 18.015], [10.398, 0.735, 16.838], [2.94, 7.725, 23.066], [10.001, 7.976, 17.991], [1.152, 4.376, 21.626], [5.414, 2.63, 21.779], [7.874, 0.963, 22.957], [0.483, 6.372, 21.609], [5.423, 1.007, 14.574], [4.611, 4.308, 17.834], [9.053, 3.934, 19.18], [2.7, 4.378, 22.928], [3.501, 9.68, 23.514], [9.082, 3.907, 21.203], [7.322, 6.676, 20.734], [0.082, 2.574, 21.886], [0.639, 9.669, 18.051], [6.12, 8.111, 22.611], [6.969, 5.95, 23.306], [3.906, 4.283, 21.283], [6.435, 4.348, 21.402], [10.02, 3.752, 14.603], [8.834, 9.484, 22.919], [1.246, 8.32, 22.156], [0.723, 6.352, 17.841], [9.759, 5.864, 19.274], [1.15, 2.4, 17.848], [3.981, 0.855, 18.943], [8.095, 7.584, 22.48], [4.327, 0.231, 16.618], [9.243, 2.633, 23.439], [9.597, 3.422, 17.168], [1.569, 2.708, 23.491], [1.671, 6.134, 23.37], [1.224, 0.717, 21.951], [2.112, 7.959, 17.652], [8.378, 7.692, 19.283], [7.865, 2.31, 19.194], [1.65, 4.536, 17.991], [10.332, 9.813, 21.357], [3.974, 7.753, 21.407], [4.513, 6.412, 19.291], [6.174, 2.946, 18.23], [6.258, 0.02, 23.697], [6.374, 3.244, 14.684], [4.334, 9.518, 19.524], [1.458, 9.248, 19.878], [9.715, 10.168, 19.42], [3.042, 8.015, 19.526], [10.046, 1.602, 15.043], [7.222, 4.68, 18.393], [8.006, 4.276, 22.804], [2.742, 5.432, 15.088], [6.537, 0.901, 21.392], [1.87, 6.315, 19.919], [10.463, 2.028, 10.975], [6.768, 2.715, 23.287], [9.399, 6.009, 22.816], [3.924, 0.903, 21.443], [4.125, 5.991, 23.328], [7.699, 0.302, 19.314], [2.8, 1.099, 23.09], [5.033, 2.613, 19.764], [6.015, 3.005, 12.743], [1.563, 3.966, 14.491], [7.712, 4.529, 15.545], [2.189, 9.07, 13.756], [7.292, 7.296, 17.459], [4.986, 4.67, 14.919], [4.558, 6.7, 16.127], [2.1, 9.35, 12.405], [9.916, 7.714, 13.07], [8.018, 1.867, 14.811], [7.176, 0.061, 14.138], [9.719, 6.746, 12.132], [5.037, 1.12, 15.877], [6.519, 9.032, 15.504], [4.067, 5.585, 15.356], [4.458, 8.772, 15.85], [2.735, 2.577, 19.136], [5.711, 5.969, 17.746], [8.518, 6.695, 11.521], [5.513, 2.344, 16.383]]}, "structure_after_r2SCAN": {"cell_angstrom": [10.5, 10.5, 29.0], "elements": "O O O Si O O O Si Si Si O O O O Si O O O O O O O O O O Si Si O O O Si Si O Si O O Si O O O Si Si Si O Si O O Si O O O O O O O O Si O Si O O Si Si O Si O Si Si O Si O O O Hf O O Hf O O Hf O O O Hf O O Hf Hf Hf O O Hf Hf O O O Hf Hf O O O O O O O Hf O Hf Hf Hf O O O O O O O Hf O O Hf O O Hf O Hf O O O Hf Hf O Hf O O O O O O O O Hf Hf O O Sc O B O O O O O O Sc B B O B Sc O Sc O O", "tags": "10011101101011011000001010011010111000100000101001110010001011000011011122122111111212222111221121222212211112121222111122112111111121211222212111111111111111111111", "positions_angstrom": [[6.95, 9.669, 12.392], [8.244, 7.063, 5.303], [1.873, 1.411, 7.122], [9.442, 4.247, 15.833], [1.761, 3.732, 12.16], [2.304, 6.063, 10.297], [1.326, 9.439, 7.392], [7.103, 6.418, 10.862], [10.281, 2.958, 9.648], [7.905, 9.722, 8.599], [7.588, 8.875, 20.268], [9.821, 8.393, 6.582], [6.432, 5.178, 11.634], [10.293, 5.545, 16.266], [4.308, 3.884, 6.512], [1.022, 1.666, 13.432], [6.143, 3.028, 9.905], [9.495, 9.501, 8.928], [7.973, 9.884, 5.388], [5.726, 4.216, 5.788], [7.394, 2.097, 5.656], [3.8, 10.243, 7.617], [8.188, 9.415, 17.574], [7.485, 3.846, 7.705], [7.39, 5.993, 9.33], [7.238, 3.66, 6.092], [0.405, 1.994, 6.872], [1.101, 3.892, 9.772], [6.079, 7.66, 10.924], [1.698, 5.361, 7.858], [2.99, 10.128, 11.212], [2.68, 9.256, 8.239], [4.192, 3.878, 10.869], [1.322, 2.079, 11.927], [1.277, 8.8, 14.56], [7.784, 0.582, 7.718], [1.443, 4.853, 6.328], [3.001, 4.612, 5.817], [1.659, 2.395, 15.787], [8.394, 4.509, 5.314], [8.338, 4.94, 8.563], [3.43, 1.327, 7.512], [1.965, 6.646, 8.798], [0.536, 7.417, 8.855], [6.105, 9.28, 11.11], [4.382, 4.26, 8.116], [9.095, 4.056, 9.695], [0.031, 8.687, 7.984], [7.431, 8.528, 7.56], [2.382, 9.636, 9.79], [2.565, 1.204, 11.379], [4.586, 9.877, 11.176], [0.649, 3.451, 6.235], [0.347, 5.81, 5.525], [6.908, 9.86, 9.822], [4.195, 2.248, 6.425], [9.213, 5.822, 5.84], [9.158, 5.789, 7.467], [5.793, 3.719, 11.375], [9.852, 1.128, 5.992], [3.607, 8.669, 14.173], [10.182, 8.646, 14.232], [8.248, 0.815, 6.164], [3.086, 7.684, 8.179], [8.273, 8.459, 6.145], [10.147, 2.132, 8.267], [1.384, 4.911, 11.007], [4.588, 3.255, 9.388], [3.798, 1.894, 8.984], [7.959, 8.327, 16.413], [9.266, 8.078, 15.458], [0.158, 5.7, 11.708], [9.404, 0.74, 21.318], [5.48, 9.576, 22.019], [6.184, 0.571, 18.333], [4.206, 2.434, 23.216], [5.68, 5.897, 21.706], [0.286, 2.382, 19.494], [9.778, 7.593, 20.887], [3.467, 4.267, 19.184], [9.585, 10.147, 14.033], [2.38, 0.26, 17.934], [10.614, 0.49, 16.762], [3.1, 7.459, 22.963], [10.197, 7.711, 17.978], [1.312, 4.11, 21.523], [5.574, 2.364, 21.676], [8.034, 0.697, 22.854], [0.642, 6.106, 21.506], [5.631, 0.77, 14.471], [4.824, 4.047, 17.719], [9.252, 3.668, 19.078], [2.86, 4.113, 22.826], [3.661, 9.414, 23.411], [9.226, 3.618, 21.096], [7.48, 6.398, 20.635], [0.241, 2.308, 21.783], [0.838, 9.404, 17.962], [6.279, 7.845, 22.508], [7.128, 5.684, 23.203], [4.066, 4.017, 21.18], [6.594, 4.082, 21.299], [10.2, 3.609, 14.529], [8.994, 9.218, 22.816], [1.405, 8.055, 22.053], [0.931, 6.098, 17.819], [9.98, 5.584, 19.274], [1.367, 2.118, 17.782], [4.191, 0.587, 18.873], [8.255, 7.318, 22.378], [4.549, -0.04, 16.499], [9.402, 2.367, 23.336], [9.749, 3.12, 17.028], [1.729, 2.443, 23.388], [1.83, 5.868, 23.267], [1.384, 0.451, 21.848], [2.306, 7.694, 17.558], [8.55, 7.388, 19.207], [8.067, 2.055, 19.107], [1.852, 4.273, 17.902], [10.491, 9.547, 21.254], [4.133, 7.487, 21.304], [4.708, 6.158, 19.146], [6.382, 2.682, 18.138], [6.417, -0.246, 23.594], [6.551, 3.028, 14.589], [4.556, 9.267, 19.495], [1.659, 8.973, 19.783], [9.942, 9.974, 19.318], [3.25, 7.761, 19.419], [10.232, 1.456, 15.033], [7.437, 4.432, 18.286], [8.166, 4.01, 22.701], [2.922, 5.232, 14.986], [6.697, 0.636, 21.289], [2.079, 6.062, 19.824], [10.489, 2.012, 10.965], [6.927, 2.449, 23.184], [9.558, 5.743, 22.714], [4.083, 0.638, 21.34], [4.285, 5.725, 23.225], [7.912, 0.051, 19.252], [2.959, 0.833, 22.987], [5.228, 2.375, 19.658], [6.189, 2.843, 12.639], [1.739, 3.756, 14.43], [7.863, 4.326, 15.467], [2.376, 8.933, 13.702], [7.494, 7.051, 17.342], [5.152, 4.431, 14.829], [4.766, 6.482, 15.992], [2.196, 9.338, 12.397], [10.129, 7.612, 13.003], [8.201, 1.686, 14.746], [7.416, -0.13, 14.075], [9.765, 6.689, 12.073], [5.248, 0.872, 15.776], [6.764, 8.811, 15.4], [4.249, 5.372, 15.244], [4.695, 8.536, 15.689], [2.945, 2.313, 19.048], [5.918, 5.695, 17.6], [8.518, 6.758, 11.555], [5.706, 2.094, 16.292]]}, "run_times": ["melt and quench of 2 cells with the learned potential PET-MAD, 64 runs (164 atoms): 2,344 to 6,112 s each on 4 vCPUs (AMD EPYC, Intel Xeon).", "r²SCAN relaxation, 128 runs (164 atoms): 100 to 1,274 s each on 16 vCPUs (AMD EPYC, Intel Xeon).", "HSE06 single point, 4 runs (164 atoms): 484 to 896 s each on 16 vCPUs (AMD EPYC, Intel Xeon)."]}